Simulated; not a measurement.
{"formula": "Sr3BN3", "space_group": "P4/mmm", "property": "point defect", "of": {"defect": "C on N's site", "site": ["N", "2g", 0, 0, 0.3392]}, "method": {"name": "r²SCAN supercell at one k-point, searched from several starting structures in PBEsol, corrected for its size, and set against HSE06's band edges", "program": "VASP 6.6.1, with our DFT code for the band edges and the permittivity, and pydefect 0.10.1 for the correction", "known_error": "Twenty-four acceptors' levels were 0.26 eV from measured ones on average, and mostly too deep; formation energies were 0.5 eV off for Schottky and Frenkel pairs, nearly all in halides, and a like calculation of neutral oxygen vacancies was 0.8 eV off."}, "notes": ["N₂ is taken as no richer than at 1000 K and 1 bar, and all else is at 0 K.", "Only the nearest neighbours are listed, so longer bonds may be left out."], "structure": {"cell": {"a": 3.825, "c": 8.395}, "sites": [["Sr", "1a", 0, 0, 0], ["Sr", "2h", 0.5, 0.5, 0.2858], ["B", "1b", 0, 0, 0.5], ["N", "1c", 0.5, 0.5, 0], ["N", "2g", 0, 0, 0.3392]], "relaxed_in": "r²SCAN", "starting_structure": "a calculated one from the Open Quantum Materials Database"}, "values": {"host_band_gap_eV": 1.33, "stable_charges": [0, -1], "transition_levels": [{"charges": "0/-1", "above_valence_band_eV": 0.03, "below_conduction_band_eV": 1.3, "kind": "shallow acceptor"}], "formation_energy_with_fermi_level_at_valence_band_top_eV": {"0": 2.03, "-1": 2.06}, "formation_energy_with_fermi_level_in_mid_gap_eV": 1.4, "growth_for_these_energies": {"favours_the_defect": "most", "chemical_potentials_from_elements_at_0_K_eV": {"C": -0.31, "N": -1.73}, "in_equilibrium_with": ["solid Sr₂N from the Materials Project", "solid Sr₃B₂N₄ from OQMD", "solid SrCN₂ from the Materials Project"]}}, "ground_state": {"method": "r²SCAN", "program": "our DFT code", "energy_above_hull_meV_per_atom": 0, "magnetic_order": "none"}, "notes_on_the_results": {"notes": ["Charges from +1 to −1 were calculated, in a supercell of 56 atoms whose images lie 10.8 Å apart. There, at one mean-value k-point, away from Γ, VASP relaxed eight defect structures with PBEsol, and then, with r²SCAN, the best at each charge that the defect held. A relaxation stops, often at its first step in the second functional, once it is predicted to gain under 4 meV more in the first or 8 meV in the second, and that gain is counted. One that runs out of steps may have up to 50 meV left. The size correction (after Kumagai and Oba) uses a static permittivity of 17 to 21 by axis. Of two sites it is on the one that is lowest at a charge of −1, by 1.17 eV in PBEsol. Its other charges were started only there, and on another site its levels may differ.", "Aligned by the mean electrostatic potential, HSE06's valence-band top lies 0.42 eV below r²SCAN's, and its conduction-band bottom 0.02 eV above r²SCAN's, whose gap is 0.89 eV with the supercell's settings. Unless it is said below, a deep level stays put while those edges move, so its depth changes by that edge's shift.", "The level (0/−1) is shallow: no deeper state of its hole was found by a search that began in PBEsol, and a hydrogen-like model with a calculated band mass of 0.82 free-electron masses binds it by roughly 0.03 eV.", "At a charge of −1, it has 1 B at 1.43 Å, where N had 1 B at 1.35 Å.", "The remaining notes are on the crystal's structure and ground state.", "At its size, the gap in r²SCAN is typically 20 to 40% too narrow, by our tests, and can be under half the real one."]}, "run_times": {"this_property": ["Our DFT code, r²SCAN single point (7 atoms, 72 k-points): 6 s on 4 vCPUs (Intel Xeon).", "Our DFT code, HSE06 single point (7 atoms, 128 k-points): 18 s on 16 vCPUs (Intel Xeon).", "Our DFT code, r²SCAN single point with band energies (7 atoms, 144 k-points, bands at 4 k-points): 8 s on 4 vCPUs (Intel Xeon).", "Our DFT code, r²SCAN DFPT Γ-point phonons, permittivity and Born charges with their ground state (7 atoms, 192 k-points, 605-point k-mesh for the density and further k-points of its own for the field's response): 23 s on 16 vCPUs (AMD EPYC).", "pydefect, finite-size charge corrections, 8 runs: 2 to 3 s each on 4 vCPUs, summing to 19 s.", "Its runs, timed or not, include those on the perfect crystal, and any on an element, but not those behind its hull of competing phases."]}}